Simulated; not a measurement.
{"formula": "NiPt3", "space_group": "Pm-3m", "property": "surface energy and work function", "of": {"face": "(1 1 0)", "terminations": ["NiPt, with 2 Pt at 1.36 Å beneath it as cut", "2 Pt, with NiPt at 1.36 Å beneath it as cut"]}, "method": {"name": "r²SCAN on a slab", "program": "dft", "known_error": "In our r²SCAN tests on four faces of Fe and Ni, work functions were 0.25 to 1.0 eV too low, and Fe's mean surface energy matched measurement; other magnets' are untested."}, "notes": ["The slab was started in the crystal's magnetic order, and no other was tried at the face.", "The surface stress is rough: in our test on one face of a metal, it went from 0.8 to 1.9 N/m with the mesh and the thickness.", "The moments are sizes, for each element's outermost atoms, however deep those lie. Each is within a sphere whose radius is about 0.4 of its atom's shortest bond, so a change in that bond at the face changes the value by that alone.", "The cut breaks 28.6 Ni–Pt (2.72 Å) and 28.6 Pt–Pt (2.72 Å) bonds per nm², for the two new faces together.", "The slab's two sides differ, so its energy and stress are their means, and any pair of numbers is in the order of the terminations.", "The slab is bare and stoichiometric. A learned potential (PET-OMat) chose its cut and starting positions, from which r²SCAN relaxed it, with its middle held. A reconstruction may have been missed, and no other thickness was tried.", "The values leave out spin–orbit coupling.", "The remaining notes are on the crystal's structure and ground state.", "r²SCAN can give a metal moments that are too large, or that the real one lacks, and can choose the wrong order."], "caution": "Some of these results are doubtful; see the notes after them.", "values": {"mean_surface_energy_J_per_m2": 2.1, "work_function_eV": [4.85, 5.01], "mean_tensile_surface_stress_averaged_over_directions_N_per_m": 1.9, "outer_atoms_move_out_from_slab_middle_A": [{"Ni": -0.18, "Pt": -0.14}, {"Pt": -0.07}], "moment_within_spheres_of_topmost_atoms_μB": [{"Ni": 1.23}, {"Ni": 1.08}], "their_moment_within_spheres_in_the_crystal_μB": [{"Ni": 1.08}, {"Ni": 1.08}]}, "structure": {"cell": {"a": 3.851}, "sites": [["Ni", "1a", 0, 0, 0], ["Pt", "3c", 0, 0.5, 0.5]], "relaxed_in": "r²SCAN", "starting_structure": "a calculated one from the Materials Project", "slab": {"atoms": 32, "thickness_A": 10.9, "surface_cell": {"a": 5.45, "b": 7.7, "gamma": 90.0}}}, "ground_state": {"method": "r²SCAN", "program": "dft", "energy_above_hull_meV_per_atom": 13, "magnetic_order": "antiferromagnetic"}, "notes_on_the_results": {"notes": ["The crystal itself has a stress across the face that comes to 0.7 N/m, so the surface stress may be off by about as much.", "Another cut of this face gives 2.05 J/m².", "The remaining notes are on the crystal's structure and ground state.", "Another structure of this formula, one built by analogy with a form of CoPt₃, in space group R-3m, lies 10 meV per atom below the crystal."]}, "run_times": {"this_property": ["The learned potential PET-OMat, first guess at the structure, which DFT may not use (8 atoms): 14 s on 4 vCPUs (AMD EPYC).", "The learned potential PET-OMat, screening and relaxations of candidate slabs, 3 runs (at most 96 atoms): from 24 s (1 face) to 92 s (8 faces) on 16 vCPUs (AMD EPYC), summing to 2.7 min.", "r²SCAN relaxation in a fixed cell, 4 runs (spin-polarised, cell with vacuum): from 39 s (24 atoms, 49 k-points, 4 steps) to 1.8 min (32 atoms, 35 k-points, 6 steps) on 16 vCPUs (AMD EPYC), summing to 5.0 min.", "r²SCAN single point, 4 runs (spin-polarised, cell with vacuum): from 77 s (24 atoms, 100 k-points) to 2.5 min (32 atoms, 80 k-points) on 16 vCPUs (AMD EPYC), summing to 7.5 min.", "r²SCAN single point, 3 runs (8 atoms, spin-polarised): from 4.2 min (1,700 k-points) to 6.4 min (1,500 k-points) on 4 vCPUs, summing to 15 min.", "Together these used 5.1 vCPU-hours.", "These runs were for 4 cuts of its faces together."]}}